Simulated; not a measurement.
{"formula": "Cu3In2GaSe6", "space_group": "C2", "property": "relaxed structure and formation energy", "method": {"name": "r²SCAN", "program": "dft", "known_error": "On compounds other than oxides and halides in our tests, it missed measured formation enthalpies by 0.06 eV per atom and volumes by 1.6% on average. Its competing phases and elements may have used any of our builds. Put on one zero, their energies agreed within 0.13 meV per atom in nine of ten, but about one magnetic run in fifty ended in another state."}, "notes": ["A learned potential took the relaxation's first steps, and DFT finished it. No distortion of lower symmetry was looked for, except any that an order of spins or orbitals brings, so the crystal may be unstable against one.", "The hull is built from a list of measured and predicted phases of these elements, in the same method. Most of those were relaxed by a learned potential and then loosely by DFT, which in a few left the potential's cell as it was.", "In our tests the cohesive energies of 22 transition metals missed by 0.4 eV per atom on average, and a compound carries its elements' errors in proportion.", "A label such as Cu1 counts that element's sites, in the structure's order.", "Our list of phases has no other structure of this formula, so none was compared.", "The relaxed crystal is itself among the listed phases, one from the Materials Project.", "r²SCAN puts Cu's and Ag's filled d levels too high, so such a compound's gap is typically 0.6 to 1.1 eV too narrow, and can close."], "caution": "Some of these results are doubtful; see the notes after them.", "structure": {"cell": {"a": 8.107, "b": 11.491, "c": 12.828, "beta": 108.41}, "sites": [["Cu", "2a", 0, 0, 0], ["Cu", "2b", 0, 0.2508, 0.5], ["Cu", "4c", 0.1661, 0.502, 0.3288], ["Cu", "4c", 0.1717, 0.7517, 0.8412], ["In", "2a", 0, 0.501, 0], ["In", "2b", 0, 0.7516, 0.5], ["In", "4c", 0.1656, 1.0014, 0.3295], ["Ga", "4c", 0.1659, 0.2509, 0.8318], ["Se", "4c", 0.0745, 0.6287, 0.6802], ["Se", "4c", 0.0765, 0.8686, 0.1552], ["Se", "4c", 0.089, 0.3692, 0.1752], ["Se", "4c", 0.0968, 0.1321, 0.6652], ["Se", "4c", 0.2306, 0.3798, 0.4897], ["Se", "4c", 0.2326, 0.1303, -0.0034]], "relaxed_in": "r²SCAN", "before_relaxation": {"source": "a calculated one from the Materials Project", "space_group": "C2", "cell": {"a": 8.209, "b": 11.576, "c": 12.978, "beta": 108.27}, "sites": [["Cu", "2a", 0, 0, 0], ["Cu", "2b", 0, 0.2486, 0.5], ["Cu", "4c", 0.1671, 0.5, 0.332], ["Cu", "4c", 0.1678, 0.7507, 0.835], ["In", "2a", 0, 0.5, 0], ["In", "2b", 0, 0.7497, 0.5], ["In", "4c", 0.1651, 0.9997, 0.3316], ["Ga", "4c", 0.1666, 0.2498, 0.8333], ["Se", "4c", 0.0733, 0.6252, 0.6782], ["Se", "4c", 0.0752, 0.8691, 0.1557], ["Se", "4c", 0.0912, 0.3691, 0.1765], ["Se", "4c", 0.0979, 0.1304, 0.6647], ["Se", "4c", 0.2298, 0.3762, 0.4894], ["Se", "4c", 0.2347, 0.1302, 0.0008]]}}, "values": {"formation_energy_eV_per_atom": -0.56, "energy_above_hull_meV_per_atom": 4, "cohesive_energy_eV_per_atom": 3.43, "band_gap_eV": 0.2, "gap_is_direct": true, "least_direct_gap_eV": 0.2, "density_g_per_cm3": 5.65, "volume_Å3_per_atom": 23.62, "magnetic_order": "none", "dimensions_of_bonding": 3, "is_polar": true, "nearest_neighbours_Å": {"Cu–Se": 2.41, "Ga–Se": 2.44, "In–Se": 2.6}, "neighbours": {"Cu1, Cu2, Cu3 and Cu4": "4 Se at 2.41 to 2.43 Å [CuSe₄ tetrahedron, angles 103 to 115°]", "In1, In2 and In3": "4 Se at 2.60 to 2.62 Å [InSe₄ tetrahedron, angles 107 to 115°]", "Ga": "4 Se (1 at 2.44 and 3 at 2.45 Å) [GaSe₄ tetrahedron]", "Se1 and Se5": "2 Cu at 2.41 to 2.42 Å and 2 In at 2.60 to 2.61 Å", "Se2, Se3, Se4 and Se6": "2 Cu at 2.41 to 2.43 Å, 1 Ga at 2.44 to 2.45 Å and 1 In at 2.61 to 2.62 Å"}, "shortest_distances_of_other_pairs_Å": {"Cu–Ga": 3.98}, "lowest_mixture_of_other_formulas": [{"formula": "CuInSe2", "space_group": "I-42d", "share_of_atoms": 0.667, "formation_energy_eV_per_atom": -0.559, "structure_is_from": "the Materials Project"}, {"formula": "CuGaSe2", "space_group": "I-42d", "share_of_atoms": 0.333, "formation_energy_eV_per_atom": -0.575, "structure_is_from": "the Materials Project"}], "energy_above_that_mixture_meV_per_atom": 4}, "notes_on_the_results": {"notes": ["With a gap as narrow as this crystal's, r²SCAN can put the wrong valley lowest, as it does in Ge.", "Through its 4 Se, Cu1 shares corners with 4 Cu (Cu–Se–Cu 111 to 112°), 4 In and 4 Ga. Through their 4 Se, Cu2 and Cu3 each share corners with 4 Cu (Cu–Se–Cu 114 to 116°), 6 In and 2 Ga. Through its 4 Se, Cu4 shares corners with 4 Cu (Cu–Se–Cu 111 to 116°), 5 In and 3 Ga. Through its 4 Se, In1 shares corners with 8 Cu and 4 Ga. Through its 4 Se, In2 shares corners with 8 Cu and 4 In (In–Se–In 103°). Through its 4 Se, In3 shares corners with 8 Cu, 2 In (In–Se–In 103°) and 2 Ga. Through its 4 Se, Ga shares corners with 8 Cu and 4 In.", "The formation energy is relative to fcc Cu, tetragonal In, α-Ga and trigonal Se.", "No moments survive from a start with parallel spins.", "The band gap is direct, at Γ."]}, "run_times": {"relaxation_and_ground_state": ["The learned potential PET-MAD, first guess at the structure, which DFT may not use (24 atoms): 10 s on 4 vCPUs (Intel Xeon).", "r²SCAN single point, 5 runs (24 atoms): from 41 s (24 k-points, spin-polarised, light settings) to 2.7 min (96 k-points) on 4 vCPUs, summing to 7.6 min.", "r²SCAN relaxation (24 atoms, 45 k-points, 4 steps): 90 s on 4 vCPUs (Intel Xeon 6975P-C).", "r²SCAN single point with band energies, 2 runs (24 atoms, 45 k-points): 3.1 min (bands at 5 k-points) and 15 min (bands at 89 k-points) on 4 vCPUs.", "Together these used 1.8 vCPU-hours."]}}